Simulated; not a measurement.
{"formula": "GdLuS3", "space_group": "Cmcm", "property": "electric field gradients and quadrupole couplings", "method": {"name": "r²SCAN", "program": "dft", "known_error": "In our tests on 74 crystals, none a known magnet or with a U, 83 quadrupole couplings lay typically 10% from the measured ones, but small ones can be far off, and in four salts with nearly degenerate d orbitals Fe's Mössbauer splittings were mostly 1.6 to 3 times too large."}, "notes": ["The gradients are for atoms at rest. Vzz is the tensor's principal value of largest size. A coupling is the size of eQVzz/h, for the isotope's tabulated quadrupole moment Q (Stone, IAEA, INDC(NDS)-0833, 2021). A site's number counts its element's sites in the structure's order.", "Spin–orbit coupling is left out, which can move the gradients at and beside Gd and Lu. In our tests it moved some heavy elements' by next to nothing, and Bi's in Bi₂Se₃ by over half.", "The gradient at Gd is less sure than the known error says: in our tests on three metals, Gd's was 0.4 to 1.6 times the measured one.", "The gradients are those of the magnetic state, whose order, uneven filling of the orbitals or slight distortion can give a site a gradient or an asymmetry that the structure's symmetry forbids. Where it makes a site's atoms differ, the largest is given. An NQR line leaves out the hyperfine field of that order, which would split it.", "The remaining notes are on the crystal's structure and ground state.", "r²SCAN can choose the wrong magnetic order, or give one to a crystal that really has none."], "caution": "Some of these results are doubtful; see the notes after them.", "structure": {"cell": {"a": 3.8, "b": 12.446, "c": 9.416}, "sites": [["Gd", "4c", 0, 0.2516, 0.25], ["Lu", "4a", 0, 0, 0], ["S", "4c", 0, 0.9086, 0.25], ["S", "8f", 0, 0.3571, 0.5666]], "relaxed_in": "r²SCAN", "starting_structure": "a guess, made by putting other elements into another crystal's structure, and relaxing or resizing it with learned potentials"}, "values": {"sites": {"Gd": {"Vzz_1e21_V_per_m2": -10.6, "asymmetry": 0.93, "isotope": "155Gd", "quadrupole_coupling_size_MHz": 326, "highest_NQR_line_MHz": 185}, "Lu": {"Vzz_1e21_V_per_m2": -7.04, "asymmetry": 0.29, "isotope": "175Lu", "quadrupole_coupling_size_MHz": 594, "highest_NQR_line_MHz": 126}, "S1": {"Vzz_1e21_V_per_m2": 1.87, "asymmetry": 0.33, "Vzz_axis": "along b", "isotope": "33S", "quadrupole_coupling_size_MHz": 3.13, "highest_NQR_line_MHz": 1.59}, "S2": {"Vzz_1e21_V_per_m2": -2.46, "asymmetry": 0.09, "Vzz_axis": "at 72° to its shortest bond (to Lu)", "isotope": "33S", "quadrupole_coupling_size_MHz": 4.13, "highest_NQR_line_MHz": 2.07}}}, "ground_state": {"method": "r²SCAN", "program": "dft", "energy_above_hull_meV_per_atom": 6, "magnetic_order": "ferromagnetic", "kind_of_order_is_decided_in_this_method": false}, "notes_on_the_results": {"notes": ["By Löwdin's projections, S1's p orbital along the axis of Vzz holds 1.56 electrons, and the two across it 1.60 each on average; S2's p orbital along the axis of Vzz holds 1.64 electrons, and the two across it 1.57 each on average. These counts move charge from anions to cations, so they compare only between sites with like neighbours, and to about 0.03 electron. In our tests an imbalance of under 0.2 electron followed the gradient poorly.", "Where the asymmetry is near 1, Vzz's sign and axis say little.", "The remaining notes are on the crystal's structure and ground state.", "The crystal lies 6 meV per atom above another structure of this formula, one built by analogy with a form of SmLuSe₃, in space group P2_1/m.", "The magnetic order is undecided, since the lowest states are too close to rank with confidence.", "The gap depends on the order: in r²SCAN and on the same k-points, another state, with opposed spins and no net moment, has a gap that is 0.09 eV wider.", "At its size, the gap in r²SCAN is typically 20 to 40% too narrow, by our tests, and can be under half the real one."]}, "run_times": {"this_property": ["r²SCAN single point with electric field gradients (10 atoms, 160 k-points, spin-polarised): 80 s on 4 vCPUs (Intel Xeon).", "r²SCAN single point (10 atoms, 160 k-points, spin-polarised): 93 s on 4 vCPUs (Intel Xeon).", "Together these used 12 vCPU-minutes."]}}